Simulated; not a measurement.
{"fragment": "MoO2NBr", "formula": "MoNO2Br", "face": "β-Mo₂N(001)", "about": "Part of a network of reactions for the thermal atomic layer deposition of Mo2N on itself. The slab was cut from the crystal at rev-vdW-DF2's lattice (a = 4.244, c = 7.987 Å), and is 10.3 Å thick, with its lowest 67% of atoms held and Mo and N outermost. In rev-vdW-DF2 it had the lowest surface energy of 12 endings with the film's own formula, of 8 low-index faces that aren't polar, each in its smallest cell. In rev-vdW-DF2's tests of this slab with Cl, CO and an adatom, a finer k-mesh than the energies' moved an energy of adsorption by up to 0.03 eV (1.3%), a wider cell (where the site was the same) by 0.01 eV (0.4%), and more held layers by 0.01 eV (0.6%), where the percentages are of those energies' mean size. In rev-vdW-DF2 3.5% of the bulk crystal's phonon modes are imaginary, down to 125i cm⁻¹, so it may distort, though this slab didn't. By that functional's static energies this ending would take up more N wherever the film is stable, so a lone fragment here binds to a face that would probably be partly covered. Vibrations are taken on a rigid slab, so by the reduced mass the stretch of a bond to one of its N, other than H's, can be a quarter or more too low. The film is taken to be this form of the crystal, though it may grow in another, or be amorphous.", "method": "Plane-wave PAW DFT. rev-vdW-DF2 made the structures and vibrations, from starts that learned potentials proposed, and r²SCAN+rVV10, optB88-vdW and RPBE are single points on those structures. optB88-vdW is close kin to rev-vdW-DF2, so their agreement shows little, and RPBE has no dispersion, so it binds large fragments too weakly. A star marks what is adsorbed. Each fragment is alone in its cell on a clean face, where a film that grows is crowded and rough. Energies are electronic, with no zero-point energy unless they say so. The slab is Mo72N36, with its lowest 72 atoms held, in a cell of 1.08 nm² by 27.5 Å, with a dipole correction. Its k-mesh is 2×2 shifted for structures and 3×3 shifted for energies, which are extrapolated from a Gaussian smearing of 0.2 eV. Each energy had a search for lower electronic states. rev-vdW-DF2's also tested for a magnet, and the other methods have spin only where it found one. Free molecules and solids were relaxed in rev-vdW-DF2 too, in cells and meshes of their own, and each method has one cutoff for them and the slab. Atoms count as bonded within 1.22 times the sum of their covalent radii plus 0.1 Å, and hollows of different stacking aren't told apart. Wavenumbers are with the slab held still, so by the reduced mass the stretch of a bond to one of its atoms is too low, by up to about half where that atom is much the lighter.", "search": "The learned potential PET-MAD relaxed 112 starts, which were made by docking it at random sites. It then tried 96 changes to the lowest. Another learned potential relaxed 144 more starts. DFT relaxed 5 of the proposed structures.", "known_errors": ["Against 9 binding energies of H, O and small molecules on Ru, Rh and Ir, derived from measurements, the mean absolute error was 0.33 eV (29% of the mean size) in rev-vdW-DF2, 0.49 (43%) in r²SCAN+rVV10, 0.33 (29%) in optB88-vdW and 0.29 (25%) in RPBE. In rev-vdW-DF2, all of them were too strong. RPBE's error is mostly that of NH₃ and two alkanes, which it binds too weakly or not at all. In rev-vdW-DF2, 7 differences between them of over 0.2 eV (0.61 on average) were 25% off, and 100% had the right sign. So rev-vdW-DF2 missed our pass mark (0.2 eV and 25%, with differences under 50% off and 85% right in sign). Trends between faces are barely tested. No measured case had a halogen, a precursor or a large ligand, or was on Mo or a compound.", "In all 26 whole reactions that were checked against tabulated enthalpies (of metal halides, carbonyls and RuO₄), all four methods put the way from the gaseous precursor to the film too far uphill, by a mean 1.6 to 1.9 eV a molecule (47% to 57% of the mean size). Their spread doesn't show this error, and how it's shared among the steps is unknown.", "A random 75 early fragments were searched again, about three times as hard and from another seed. In rev-vdW-DF2 that found a state over 0.1 eV lower (3% of a mean formation energy) in 6 of them, by at most 0.8 eV. The larger ones among them had had about 50 to 65 starts on PET-MAD, where later ones have 112."], "first_starts_that_became_something_else_on_PET-MAD": {"MoO2N* + Br*": 46, "MoONBr* + O*": 2, "MoO2Br* + N*": 2}, "formation_energy_eV": {"reaction": "Mo(solid) + HBr(g) + NH3(g) + 2 H2O(g) → MoO2NBr* + 4 H2(g)", "rev-vdW-DF2": -3.92, "r²SCAN+rVV10": -4.2, "optB88-vdW": -4.32, "RPBE": -2.44, "range": "1.88 eV, 51% of their mean size (0.40 eV without RPBE)", "signs": "agree"}, "in_rev-vdW-DF2": {"bonded": "Mo to 4 Mo; Br to 1 Mo; N to 1 Mo; O to 1 Mo (×2)", "bonds_to_the_slab_Å": {"Mo1–Mo(s)": [2.69, 2.72, 2.72, 3.08], "Br2–Mo(s)": [2.6], "N3–Mo(s)": [1.93], "O4–Mo(s)": [1.89], "O5–Mo(s)": [1.89]}, "own_bonds_Å": {"Mo1–Br2": 2.86, "Mo1–N3": 1.8, "Mo1–O4": 1.97, "Mo1–O5": 1.97}, "bader_charge_e": -1.92, "bader_charges_e": {"Mo1": 1.51, "Br2": -0.51, "N3": -0.97, "O4": -0.98, "O5": -0.97}, "work_function_eV": {"clean": 4.15, "with_it": 4.94}, "d_band_centre_of_the_bonded_atoms_when_clean_eV": -0.3, "largest_move_of_a_slab_atom_Å": 0.2, "wavenumbers_cm-1": "68 71 126 138 159 224 252 260 330 384 392 526 625 631 751", "poses_and_their_eV_above_it_on_the_structures_mesh": [["Mo to 4 Mo; Br to 1 Mo; N to 1 Mo; O to 1 Mo (×2)", 0.0], ["Mo to 4 Mo; Br to 1 Mo; N to 1 Mo; O to 1 Mo (×2)", 0.11], ["Mo to 4 Mo; Br to 1 Mo; N to 1 Mo; O to 1 Mo (×2)", 0.23], ["Mo to 3 Mo; N to 2 Mo; O to 1 Mo (×2)", 0.32]], "structure_Å": "Mo1 0.00 0.00 1.72; Br2 1.99 1.97 2.26; N3 -1.28 -1.27 1.72; O4 -1.18 1.58 1.80; O5 1.57 -1.19 1.80; Mo(s) -1.34 -1.33 -0.21; Mo(s) 1.66 1.64 -0.30; Mo(s) -1.26 1.59 -0.09; Mo(s) 1.58 -1.27 -0.09"}, "run_times": ["a search for a fragment's poses with the learned potential PET-MAD (113 atoms): 722 s on 16 vCPUs (AMD EPYC).", "relaxations with a learned potential, and not DFT (113 atoms): 24 s on one shared H100.", "rev-vdW-DF2 relaxation of a slab, 6 runs (108 to 113 atoms): 56 to 501 s each on 16 vCPUs (AMD EPYC, Intel Xeon).", "rev-vdW-DF2 single point on a slab, with a search for lower electronic states, 3 runs (108 to 113 atoms): 31 to 1,487 s each on 16 vCPUs (AMD EPYC, Intel Xeon).", "r²SCAN+rVV10 single point on a slab, with a search for lower electronic states, 2 runs (108 to 113 atoms): 227 to 238 s each on 16 vCPUs (AMD EPYC).", "optB88-vdW single point on a slab, with a search for lower electronic states, 2 runs (108 to 113 atoms): 95 to 110 s each on 16 vCPUs (Intel Xeon).", "RPBE single point on a slab, with a search for lower electronic states, 2 runs (108 to 113 atoms): 122 to 245 s each on 16 vCPUs (Intel Xeon).", "rev-vdW-DF2 force constants of an adsorbate by finite differences in the DFT code (113 atoms): 1,077 s on 16 vCPUs (Intel Xeon)."]}